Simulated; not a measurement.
{"formula": "NbSe2", "space_group": "P-6m2", "property": "one free layer's structure and bands, and the energy to peel it off the crystal", "of": {"layer": "kind 2 of 3"}, "method": {"name": "r²SCAN+rVV10, with HSE06 for the gap that is marked so", "program": "dft", "known_error": "Layers with moments or a Hubbard U are all but untested against measurement, and in our tests of r²SCAN+rVV10 on others its exfoliation energies lay within the wide scatter of measurements for three crystals and 35% under the one measurement for a fourth, the gaps of 11 monolayers were on average a fifth narrower than tunnelling spectra give on a substrate (which itself narrows them), and the ionisation energies of three dichalcogenides were within 0.15 eV of the usual values on a substrate, so that with the narrow gaps their affinities came out 0.4 to 0.6 eV too large, while wide-gap BN's ionisation energy was 1.5 eV too small. Those tests were all without HSE06."}, "notes": ["Those differ slightly, which adds to the error of any difference between the runs, and can by itself fail a check.", "The layer's values leave out spin–orbit coupling.", "The free layer keeps the order of spins that it has within the crystal, and no other was tried.", "The crystal has layers of more than one kind, which stay unlike when they are free, so the energies and the spacing are their means.", "The shortest contact between the crystal's layers is Se–Se.", "The layer was relaxed with about 14 Å of vacuum between its images, keeping its symmetry, and wasn't tested for distortions or unstable vibrations. Its cell is converged to about 0.3% by its stress, with any steps made between relaxations in fixed cells.", "The space group and the ground state are the bulk crystal's, as are the sizes of the errors in the later notes, though their warnings about the method hold for the layer too.", "The remaining notes are on the crystal's structure and ground state.", "r²SCAN+rVV10 can give a metal moments that are too large, or that the real one lacks, and can choose the wrong order."], "caution": "Some of these results are doubtful; see the notes after them.", "structure": {"free_layer": {"layer_group_in_its_standard_setting": "p-6m2", "cell": {"a": 3.472, "b": 3.472, "gamma": 120.0}, "columns": ["element", "x", "y", "height_Å", "moment_within_its_sphere_μB"], "atoms": [["Nb", 0.6667, 0.3333, 0.0, 0.61], ["Se", 0.0, 0.0, -1.673, 0.0], ["Se", 0.0, 0.0, 1.673, 0.0]], "relaxed_in": "r²SCAN+rVV10"}, "bulk_crystal": {"cell": {"a": 3.481, "c": 25.451}, "sites": [["Nb", "1a", 0, 0, 0], ["Nb", "1d", "1/3", "2/3", 0.5], ["Nb", "2g", 0, 0, 0.2474], ["Se", "2g", 0, 0, 0.4346], ["Se", "2h", "1/3", "2/3", 0.1827], ["Se", "2i", "2/3", "1/3", 0.0653], ["Se", "2i", "2/3", "1/3", 0.3123]], "relaxed_in": "r²SCAN+rVV10", "starting_structure": "a calculated one from the Materials Project"}}, "values": {"exfoliation_energy_meV_per_Å2": 23.7, "exfoliation_energy_meV_per_atom": 83, "exfoliation_energy_from_a_better_stacking_meV_per_Å2": 24.2, "layer_band_gap_eV": 0.09, "layer_gap_is_direct": false, "layer_least_direct_gap_within_one_spin_eV": 1.24, "layer_valence_top_at": "Γ", "layer_conduction_bottom_at": "a point 0.7 of the way from Γ to M", "layer_band_gap_hse06_eV": 0.5, "layer_ionisation_energy_eV": 5.61, "layer_electron_affinity_eV": 5.52, "layer_magnetic_order": "ferromagnetic", "layer_net_moment_μB_per_formula_unit": 1.0, "layer_thickness_between_outermost_nuclei_Å": 3.35, "layer_strain_when_freed_percent": -0.2, "layer_spacing_in_the_crystal_Å": 6.36, "shortest_contact_between_layers_Å": 3.6}, "ground_state": {"method": "r²SCAN+rVV10", "program": "dft", "energy_above_hull_meV_per_atom": 24, "magnetic_order": "ferromagnetic", "kind_of_order_is_decided_in_this_method": false}, "notes_on_the_results": {"notes": ["By an estimate from runs of rigid layers, the crystal would gain 0.5 meV/Å² by sliding its layers to another stacking.", "The edges of the layer's gap belong to opposite spins.", "Where the edges lie is less sure than the gap, since other valleys may come close.", "In HSE06, by the DFT code, at the same positions and without spin–orbit coupling, the layer's gap is 0.50 eV. The crystal's gap in HSE06 is zero.", "r²SCAN can give a metal moments that the real one lacks, so the layer's may be false, and so may the gap that it has with them.", "The remaining notes are on the crystal's structure and ground state.", "The crystal lies 24 meV per atom above another structure of this formula, a measured one (COD 1539310) in space group P6_3/mmc.", "The magnetic order is undecided, since the lowest states are too close to rank with confidence."]}, "run_times": {"this_property": ["r²SCAN+rVV10 single point, 9 runs (12 atoms, 768 k-points, spin-polarised): 48 s to 3.0 min each on 16 vCPUs, summing to 15 min.", "r²SCAN+rVV10 single point, 6 runs (3 atoms, 256 k-points, spin-polarised, cell with vacuum): 11 to 16 s each on 4 vCPUs (AMD EPYC), summing to 80 s.", "r²SCAN+rVV10 relaxation in a fixed cell, 6 runs (3 atoms, 256 k-points, spin-polarised, cell with vacuum, 4 steps): 17 to 19 s each on 4 vCPUs (AMD EPYC), summing to 1.8 min.", "r²SCAN+rVV10 relaxation in a fixed cell, 3 runs (3 atoms, 256 k-points, spin-polarised, cell with vacuum): from 5 s (4 steps) to 8 s (3 steps) on 16 vCPUs (AMD EPYC), summing to 20 s.", "r²SCAN+rVV10 single point with band energies, 3 runs (3 atoms, 256 k-points, spin-polarised, cell with vacuum): from 10 s to 21 s (both of those: bands at 138 k-points) on 16 vCPUs, summing to 41 s.", "r²SCAN+rVV10 single point with band energies, 2 runs (3 atoms, 256 k-points, bands at 51 k-points, spin-polarised, cell with vacuum): 19 to 23 s each on 4 vCPUs (AMD EPYC).", "HSE06 single point with band energies, 2 runs (3 atoms, 72 k-points, bands at 5 k-points, spin-polarised, cell with vacuum): 36 to 48 s each on 16 vCPUs (AMD EPYC).", "PBEsol+U single point, 6 runs (25 k-points, spin-polarised): from 5 s (3 atoms, cell with vacuum) to 23 s (12 atoms) on 4 vCPUs (AMD EPYC), summing to 74 s.", "HSE06 single point, 2 runs (3 atoms, 72 k-points, spin-polarised, cell with vacuum): 20 to 29 s each on 16 vCPUs (AMD EPYC).", "HSE06 single point with band energies (12 atoms, 128 k-points, bands at 5 k-points, spin-polarised): 6.6 min on 16 vCPUs (AMD EPYC).", "HSE06 single point with band energies (12 atoms, 128 k-points, bands at 5 k-points, spin-polarised): 6.0 min on 32 vCPUs (AMD EPYC).", "PBEsol+U search for the lowest filling of the orbitals (12 atoms, 25 k-points, spin-polarised, light settings): 43 s on 4 vCPUs (AMD EPYC).", "Together these used 10 vCPU-hours."]}}